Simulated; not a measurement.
{"material": "amorphous Zr₉₁Zn₉ oxide", "family": "optical oxide films and glasses", "design": {"base": "Zr", "second": "Zn", "second_percent": 9, "third": null, "third_percent": 0, "fourth": null, "fourth_percent": 0}, "nominal_atomic_percent": {"O": 65.64, "Zn": 3.09, "Zr": 31.27}, "method": "One cell of this glass, which learned potentials quenched from the melt and DFT then relaxed. One cell's values scatter about the glass's. Springs kept the hot anions from pairing. So fast a quench leaves more disorder than a real glass has, and the composition may really crystallise or unmix. VASP then calculated the cells in r²SCAN+rVV10 at one k-point, without spin. A cell counts as relaxed if no force is over 0.15 eV/Å. A learned potential proposes how the ions follow a strain or a field, and directions in which it slides are pinned. That can leave one cell's modulus a fifth too high. The moduli are Voigt's averages, an upper bound. Neighbours are counted within 1.32 times the cation's usual distance to its three nearest anions, and their means are over the cations. The mean bond length averages each kind of bond's median. The formation energy is from the elements' crystals and molecules, whose runs had their own cutoff and k-meshes, with no correction. The electrons' responses are plain r²SCAN's. The spectrum is of independent electrons on a finer mesh, with the empty bands raised by HSE06's shift. Tauc's line is fitted where α is 30,000 to 200,000 per cm, and no gap is given where it ends well below the cells' lowest transitions. The index is at 633 nm, from ε∞ in a finite field, with that spectrum's dispersion.", "check_against_measurements": {"summary": "Against measurements on dense films and bulk glasses of oxides and oxynitrides, this method's mean error, and its root-mean-square error in a change, were: density 1% low and 5% (45 cases); Young's modulus 18% low and 21% (29 cases); index 1% high and 3% (34 cases); dielectric constant κ 3% low and 37% (76 cases); Tauc gap 13% low and 23% (31 cases, and 1 with no value). Over amorphous materials of all sorts, they were 1% high and 2% for 50 bond lengths, and 1% high and 13% for 53 coordination numbers. No formation energy or thermal conductivity was compared.", "properties": {"density": {"bar": "met", "least_change_taken_as_resolved": "12%"}, "Young's modulus": {"bar": "missed, with an error in a change of 21% (23% among films), against a bar of 11% and 64% for predicting no change", "least_change_taken_as_resolved": "26%"}, "refractive index": {"bar": "missed, with an error in a change of 4.1% among films, against a bar of 3.5% and 19% for predicting no change", "least_change_taken_as_resolved": "7%"}, "dielectric constant κ": {"bar": "missed, with an error in a change of 37% (45% among films), against a bar of 15% and 90% for predicting no change", "least_change_taken_as_resolved": "57%"}, "Tauc gap": {"bar": "missed, with an error in a change of 23%, against a bar of 9% and 39% for predicting no change", "least_change_taken_as_resolved": "26%"}, "mean bond length": {"bar": "missed, with an error in a change of 2.7% among films, against a bar of 2% and 22% for predicting no change", "least_change_taken_as_resolved": "4%"}, "mean coordination number": {"bar": "missed, with an error in a change of 13% (15% among films), against a bar of 10% and 69% for predicting no change", "least_change_taken_as_resolved": "17%"}}}, "known_limit": "In the comparison with measurements, five of nine films with much La or Zr had a calculated κ of 1.6 to 1.8 times the measured one, though two of LaLuO₃ had a third too little. So a rise in κ that comes from adding either may not be real.", "atoms_in_the_cell": {"O": 65, "Zn": 3, "Zr": 31}, "density_g_per_cm3": 5.494, "youngs_modulus_gpa": 127.229, "mean_coordination": 6.176, "mean_bond_length_angstrom": 2.108, "formation_energy_ev_per_atom": -3.544, "static_dielectric_constant": 21.789, "refractive_index": 2.177, "tauc_gap_ev": 5.148, "bulk_modulus_gpa": 123.281, "shear_modulus_gpa": 47.903, "electronic_dielectric_constant": 4.579, "hse06_gap_between_levels_at_gamma_ev": 4.939, "failures": [], "structure_from_the_learned_potential": {"cubic_cell_side_angstrom": 10.707, "positions_angstrom": {"O": [[0.775, 5.539, 1.337], [10.156, 5.729, 3.772], [1.412, 2.584, 2.014], [4.293, 7.086, 9.05], [5.338, 1.854, 9.044], [7.59, 9.526, 5.043], [0.559, 9.047, 1.374], [8.369, 8.807, 9.45], [2.655, 1.926, 4.332], [4.55, 10.367, 5.262], [3.802, 7.397, 1.498], [8.554, 3.378, 6.04], [7.049, 3.989, 3.619], [10.11, 5.291, 6.869], [0.336, 1.589, 7.398], [3.571, 2.372, 7.093], [3.909, 7.914, 4.427], [6.269, 7.825, 0.3], [5.841, 8.078, 6.433], [8.528, 6.249, 1.612], [6.635, 1.598, 6.722], [10.384, 10.694, 4.878], [10.102, 7.37, 0.004], [8.672, 0.595, 10.45], [6.025, 7.043, 3.391], [1.766, 7.464, 3.127], [9.705, 8.212, 3.85], [1.544, 4.285, 5.548], [0.873, 7.062, 5.705], [6.147, 10.212, 8.136], [10.666, 2.689, 4.407], [1.412, 6.763, 8.905], [5.586, 10.01, 2.843], [3.332, 0.169, 1.555], [6.68, 5.285, 10.692], [7.638, 2.695, 0.76], [0.472, 9.447, 8.808], [1.708, 9.689, 6.609], [7.09, 6.829, 8.332], [4.731, 2.213, 2.005], [10.082, 0.704, 2.323], [3.674, 4.585, 10.34], [3.502, 10.542, 8.373], [8.659, 0.044, 7.708], [7.748, 6.0, 5.924], [3.503, 4.912, 7.252], [6.023, 0.222, 0.205], [1.145, 4.08, 8.306], [2.727, 4.516, 3.177], [7.582, 1.116, 3.409], [8.211, 2.956, 8.616], [5.093, 2.285, 4.73], [3.058, 7.482, 6.862], [3.011, 2.167, 10.14], [9.514, 3.712, 2.091], [0.421, 0.805, 10.454], [9.414, 8.414, 6.722], [2.26, 10.112, 3.632], [8.573, 9.22, 1.652], [4.856, 4.989, 1.869], [0.073, 3.378, 10.39], [5.892, 4.549, 7.862], [9.108, 5.413, 9.375], [2.963, 9.225, 10.405], [4.645, 5.265, 5.014]], "Zn": [[6.547, 1.417, 1.685], [6.648, 9.392, 1.233], [6.561, 5.591, 4.52]], "Zr": [[2.142, 8.479, 5.051], [7.153, 2.37, 4.903], [7.515, 8.832, 7.531], [4.862, 0.681, 6.973], [9.964, 9.67, 10.509], [10.554, 3.305, 6.35], [9.548, 6.815, 5.413], [1.161, 2.156, 9.223], [5.821, 8.75, 4.458], [4.286, 3.528, 8.68], [0.574, 4.24, 3.085], [3.901, 6.267, 3.218], [1.65, 5.8, 7.12], [2.403, 8.738, 8.471], [5.036, 6.479, 7.343], [4.139, 0.717, 3.482], [4.933, 6.344, 0.15], [3.375, 3.49, 1.412], [9.692, 2.081, 0.848], [0.928, 1.083, 3.575], [10.347, 7.223, 2.142], [0.277, 5.485, 10.046], [8.021, 6.973, 10.335], [7.568, 4.47, 1.725], [8.856, 10.081, 3.516], [2.498, 8.983, 1.72], [10.436, 10.224, 6.955], [4.102, 0.339, 10.311], [7.39, 1.177, 8.926], [7.989, 4.763, 7.755], [3.509, 3.575, 5.362]]}}, "structure_relaxed_by_dft": {"cubic_cell_side_angstrom": 10.709, "positions_angstrom": {"O": [[0.78, 5.538, 1.356], [10.142, 5.737, 3.777], [1.414, 2.592, 2.032], [4.284, 7.087, 9.02], [5.34, 1.845, 9.033], [7.61, 9.496, 5.04], [0.563, 9.067, 1.375], [8.378, 8.811, 9.461], [2.649, 1.934, 4.334], [4.556, 10.375, 5.263], [3.77, 7.357, 1.478], [8.543, 3.409, 6.067], [7.047, 3.992, 3.623], [10.104, 5.31, 6.863], [0.331, 1.578, 7.39], [3.565, 2.364, 7.101], [3.907, 7.952, 4.352], [6.267, 7.824, 0.304], [5.823, 8.096, 6.434], [8.532, 6.252, 1.604], [6.653, 1.573, 6.716], [10.392, 10.673, 4.882], [10.124, 7.37, 0.004], [8.667, 0.6, 10.481], [6.042, 7.042, 3.385], [1.735, 7.475, 3.127], [9.731, 8.226, 3.855], [1.53, 4.299, 5.512], [0.848, 7.077, 5.706], [6.156, 10.209, 8.144], [10.646, 2.679, 4.418], [1.424, 6.749, 8.894], [5.608, 10.027, 2.849], [3.354, 0.158, 1.554], [6.683, 5.282, 10.663], [7.631, 2.702, 0.776], [0.487, 9.433, 8.82], [1.71, 9.663, 6.617], [7.079, 6.832, 8.35], [4.73, 2.218, 2.024], [10.076, 0.715, 2.322], [3.656, 4.592, 10.341], [3.514, 10.528, 8.37], [8.67, 0.035, 7.732], [7.726, 6.03, 5.956], [3.478, 4.886, 7.258], [6.021, 0.222, 0.206], [1.103, 4.053, 8.247], [2.756, 4.525, 3.185], [7.591, 1.118, 3.442], [8.218, 2.956, 8.631], [5.088, 2.305, 4.754], [3.061, 7.45, 6.815], [3.017, 2.165, 10.145], [9.517, 3.727, 2.096], [0.411, 0.82, 10.44], [9.419, 8.416, 6.74], [2.264, 10.127, 3.635], [8.588, 9.2, 1.65], [4.898, 4.985, 1.853], [0.099, 3.391, 10.394], [5.886, 4.544, 7.849], [9.123, 5.42, 9.38], [2.967, 9.214, 10.408], [4.65, 5.302, 5.056]], "Zn": [[6.551, 1.41, 1.705], [6.658, 9.394, 1.24], [6.581, 5.592, 4.525]], "Zr": [[2.136, 8.472, 5.035], [7.162, 2.388, 4.921], [7.518, 8.818, 7.542], [4.866, 0.683, 6.981], [9.976, 9.68, 10.51], [10.546, 3.313, 6.365], [9.532, 6.829, 5.411], [1.166, 2.162, 9.208], [5.822, 8.755, 4.468], [4.293, 3.533, 8.682], [0.582, 4.257, 3.11], [3.949, 6.257, 3.212], [1.626, 5.798, 7.094], [2.416, 8.714, 8.471], [5.025, 6.467, 7.297], [4.132, 0.715, 3.49], [4.926, 6.354, 0.118], [3.372, 3.486, 1.411], [9.694, 2.103, 0.849], [0.918, 1.09, 3.584], [10.354, 7.232, 2.148], [0.288, 5.499, 10.063], [8.03, 6.978, 10.341], [7.538, 4.484, 1.718], [8.867, 10.081, 3.512], [2.502, 8.98, 1.722], [10.449, 10.224, 6.968], [4.108, 0.331, 10.303], [7.397, 1.167, 8.941], [7.987, 4.772, 7.785], [3.508, 3.577, 5.369]]}}, "run_times": ["melt and quench on the learned potential PET-MAD-S 1.6 (with VASP's single points, to correct its pressure), 6 runs (99 atoms): 5,848 to 8,076 s each on 4 vCPUs (AMD EPYC).", "r²SCAN+rVV10 relaxation in VASP, 6 runs (99 atoms): 771 to 1,476 s each on 16 vCPUs (AMD EPYC, Intel Xeon).", "r²SCAN response to a field in VASP, 4 runs (99 atoms): 1,077 to 1,528 s each on 16 vCPUs (AMD EPYC, Intel Xeon).", "r²SCAN+rVV10 force constants in VASP, 4 runs (99 atoms): 791 to 1,233 s each on 16 vCPUs (AMD EPYC, Intel Xeon).", "r²SCAN+rVV10 elastic constants in VASP, 6 runs (99 atoms): 1,089 to 2,012 s each on 16 vCPUs (AMD EPYC, Intel Xeon).", "HSE06 levels in VASP, 4 runs (99 atoms): 170 to 294 s each on 16 vCPUs (AMD EPYC, Intel Xeon).", "r²SCAN optical spectrum in VASP, 4 runs (99 atoms): 529 to 1,361 s each on 16 vCPUs (AMD EPYC, Intel Xeon)."]}